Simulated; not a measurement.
{"formula": "Sc6As2PSe3", "space_group": "C2/m", "property": "electric field gradients and quadrupole couplings", "method": {"name": "r²SCAN", "program": "dft", "known_error": "In our tests on 74 crystals, 83 quadrupole couplings of various elements lay typically 10% from the measured ones, and within 25% four times in five, though small ones can be far off."}, "notes": ["The gradients are for atoms at rest. Vzz is the tensor's principal value of largest size. A coupling is the size of eQVzz/h, for the isotope's tabulated quadrupole moment Q (Stone, IAEA, INDC(NDS)-0833, 2021). A site's number counts its element's sites in the structure's order."], "caution": "Some of these results are doubtful; see the notes after them.", "structure": {"cell": {"a": 16.838, "b": 3.836, "c": 7.736, "beta": 103.83}, "sites": [["Sc", "4i", 0.1588, 0, 0.0866], ["Sc", "4i", 0.1686, 0, 0.5745], ["Sc", "4i", 0.4978, 0, 0.7688], ["As", "4i", 0.3333, 0, 0.6673], ["P", "2a", 0, 0, 0], ["Se", "2c", 0, 0, 0.5], ["Se", "4i", 0.3323, 0, 0.1669]], "relaxed_in": "r²SCAN", "starting_structure": "a calculated one from the Alexandria database"}, "values": {"sites": {"Sc1": {"Vzz_1e21_V_per_m2": 0.24, "asymmetry": 0.45, "isotope": "45Sc", "quadrupole_coupling_size_MHz": 1.29, "highest_NQR_line_MHz": 0.271}, "Sc2": {"Vzz_1e21_V_per_m2": 0.15, "asymmetry": 0.43, "isotope": "45Sc", "quadrupole_coupling_size_MHz": 0.812, "highest_NQR_line_MHz": 0.171}, "Sc3": {"Vzz_1e21_V_per_m2": 0.21, "asymmetry": 0.27, "isotope": "45Sc", "quadrupole_coupling_size_MHz": 1.13, "highest_NQR_line_MHz": 0.241}, "As": {"Vzz_1e21_V_per_m2": 0.41, "asymmetry": 0.69, "Vzz_axis": "at 73° to its shortest bond (to Sc)", "isotope": "75As", "quadrupole_coupling_size_MHz": 3.07, "highest_NQR_line_MHz": 1.65}, "P": {"Vzz_1e21_V_per_m2": -0.25, "asymmetry": 0.41}, "Se1": {"Vzz_1e21_V_per_m2": 1.26, "asymmetry": 0.47}, "Se2": {"Vzz_1e21_V_per_m2": 0.67, "asymmetry": 0.25}}}, "ground_state": {"method": "r²SCAN", "program": "dft", "energy_above_hull_meV_per_atom": 8, "magnetic_order": "none"}, "notes_on_the_results": {"notes": ["By Löwdin's projections, As's p orbital along the axis of Vzz holds 1.40 electrons, and the two across it 1.39 each on average. These counts move charge from anions to cations, so they compare only between sites with like neighbours, and to about 0.03 electron. In our tests an imbalance of under 0.2 electron followed the gradient poorly.", "At Sc1, Sc2, Sc3, P, Se1 and Se2, a coarser mesh of k-points may change the gradient by up to a quarter, or by 0.04 × 10²¹ V/m² where it is small."]}, "run_times": {"this_property": ["r²SCAN single point with electric field gradients, 2 runs (12 atoms): 14 s (392 k-points) and 27 s (972 k-points) on 16 vCPUs (AMD EPYC).", "r²SCAN single point (12 atoms, 392 k-points): 23 s on 16 vCPUs (AMD EPYC).", "Together these used 17 vCPU-minutes."]}}